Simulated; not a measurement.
{"formula": "SnTeO4", "space_group": "Pnc2", "property": "second-order optical susceptibility", "method": {"name": "r²SCAN perturbation theory to third order, for the electrons at low frequency with the ions held", "program": "The DFT code, with our own scripts for the figures over directions", "known_error": "In our tests on 17 crystals with gaps over 1.5 eV in r²SCAN, a main entry was typically 15% from the one measured with infrared light and at worst 3 times it, in NaNO₂, and small entries were far rougher."}, "notes": ["The response has local fields but no excitons, and keeps r²SCAN's own gap, which is about 2.3 eV on its k-mesh, though a mesh can miss the band edges.", "d is half of χ⁽²⁾, in Voigt's notation with x, y and z along a, b and c. Symmetry, and Kleinman's at low frequency, gives the entries that aren't listed, and all change sign in the inverted crystal.", "A powder's d is Kurtz and Perry's root mean square over orientations, which ignores phase matching. The largest d is a size, without its sign.", "Where a cation has a lone pair, as Pb, Bi and Sn can, r²SCAN can greatly overstate the polar distortion, as it did in PbTiO₃ and Sn₂P₂S₆.", "The values leave out spin–orbit coupling.", "The remaining notes are on the crystal's structure and ground state.", "The gap in r²SCAN is typically 20 to 30% too narrow, by our tests."], "caution": "Some of these results are doubtful; see the notes after them.", "structure": {"cell": {"a": 5.33, "b": 5.251, "c": 5.706}, "sites": [["Sn", "2a", 0, 0, 0], ["Te", "2b", 0.5, 0, 0.3331], ["O", "4c", 0.165, 0.2403, 0.2724], ["O", "4c", 0.3206, 0.6827, 0.5883]], "relaxed_in": "r²SCAN", "starting_structure": "a calculated one from the Alexandria database"}, "values": {"powder_d_pm_per_V": 4.0, "largest_d_with_pump_and_harmonic_polarised_alike_pm_per_V": 5.86, "light_polarised_for_that_d": "along c", "d_pm_per_V": {"d33": 5.86, "d32": -5.51, "d31": 1.56}, "refractive_indices_for_light_polarised": {"along a": 2.34, "along b": 2.344, "along c": 2.166}, "miller_ratio_pm_per_V": 0.053}, "ground_state": {"method": "r²SCAN", "program": "dft", "energy_above_hull_meV_per_atom": 119, "magnetic_order": "none"}, "notes_on_the_results": {"notes": ["Miller's ratio is the powder's d over the cube of the mean linear susceptibility. The run bounds its own numerical error at 0.05 pm/V in an entry of d.", "A vibration at Γ is imaginary, at 99i cm⁻¹, so in r²SCAN the crystal would distort, unless zero-point motion or heat holds it. The values are for the structure as it stands."]}, "run_times": {"this_property": ["r²SCAN DFPT Raman tensors and χ⁽²⁾ with their ground state (12 atoms, 100 k-points, 5×5×5 k-mesh for the density and further k-points of its own for the field's response): 2.3 min on 16 vCPUs (Intel Xeon)."]}}